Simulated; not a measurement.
{"formula": "Ti6CrIr5", "space_group": "Cmmm", "property": "orbital make-up of the electronic states", "method": {"name": "r²SCAN, with Löwdin's projections of the states", "program": "our DFT code", "known_error": "In our tests on 61 crystals, our DFT code and VASP agreed within 0.05 eV on a centre and 1 point on a share nine times in ten, but another choice of orbitals often changes a share by 10 to 60% of itself, and typically moves a centre by 0.1 eV, or by 0.3 for an early metal's d and 0.7 for a metal's p."}, "notes": ["Our DFT code projects the states on free atoms' orbitals, made orthogonal by Löwdin's method, and our own script averages over energy, so counts and shares are approximate.", "A shell's centre is the mean energy of the middle 80% of its filled states, over all its element's atoms, and its marks are the means around their 10% and 90% points. Its count includes its share of the bonds, so a formally empty shell has one too.", "Energies are from the Fermi level, and states are counted down to −12 eV, or −17 for Ti 3d and Cr 3d. A shell may have gaps between its marks, so its centre is a mean and needn't be a level. Weight in a distant band can pull a mark far out, and the centre too.", "Densities of states are of both spins, and are converged to about 5%, except beside narrow peaks and in dips. Those at the Fermi level are averaged over about 0.1 eV, so beside a steep edge they take in its tail.", "The rest of the states lies in shells that aren't named, such as most elements' outer s, or in no orbital, as between the atoms. Most metals' empty p shells aren't projected on, so their neighbours' counts and shares take in part of that weight.", "These states are calculated without spin–orbit coupling, which would split Ir 5d.", "The remaining notes are on the crystal's structure and ground state.", "r²SCAN puts the magnetic metals Cr, Fe and Co too low in energy beside many of their compounds, so one that has been made can seem unstable, most of all where that element is among its competing phases."], "values": {"filled_shells": {"Ti 3d": {"electrons_per_atom": 2.8, "centre_eV": -3.06, "lower_mark_eV": -5.5, "upper_mark_eV": -0.7}, "Cr 3d": {"electrons_per_atom": 5.4, "centre_eV": -1.65, "lower_mark_eV": -4.0, "upper_mark_eV": -0.9}, "Ir 5d": {"electrons_per_atom": 7.9, "centre_eV": -4.06, "lower_mark_eV": -5.6, "upper_mark_eV": -2.2}}, "states_at_the_fermi_level_per_eV_per_atom": 0.6, "mean_states_per_eV_per_atom_in_ranges_from_the_fermi_level": {"−1.5 to 0 eV": 0.59, "−0.3 to 0 eV": 0.45, "0 to 0.3 eV": 0.98, "0 to 1.5 eV": 1.55}, "shares_at_the_fermi_level_percent": {"Ti 3d": 63, "Ir 5d": 24, "Cr 3d": 4, "the rest": 9}, "states_at_the_fermi_level_per_eV_per_atom_of_its_element": {"Ti 3d": 0.74, "Cr 3d": 0.27, "Ir 5d": 0.35}}, "structure": {"cell": {"a": 4.258, "b": 12.785, "c": 6.443}, "sites": [["Ti", "4k", 0, 0, 0.2393], ["Ti", "8n", 0, 0.3358, 0.2446], ["Cr", "2b", 0.5, 0, 0], ["Ir", "2c", 0.5, 0, 0.5], ["Ir", "4i", 0, 0.1672, 0], ["Ir", "4j", 0, 0.1672, 0.5]], "relaxed_in": "r²SCAN", "starting_structure": "a calculated one from the Alexandria database"}, "ground_state": {"method": "r²SCAN", "program": "our DFT code", "energy_above_hull_meV_per_atom": 18, "magnetic_order": "none"}, "notes_on_the_results": {"notes": ["Within 1.5 eV of the Fermi level the density of states, per eV and atom and averaged over about 0.1 eV, is highest (1.89) at +0.85 eV. Within 1.5 eV of the Fermi level it is lowest (0.26) at −0.70 eV."]}, "run_times": {"this_property": ["Our DFT code, r²SCAN single point with density of states (12 atoms, 486 k-points, 2,560-point k-mesh for the density of states): 53 s on 16 vCPUs (AMD EPYC)."]}}